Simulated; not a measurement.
{"formula": "Ce3GaBr3", "space_group": "Pm-3m", "property": "band gap", "method": {"name": "HSE06, without phonons or spin–orbit coupling", "program": "dft", "known_error": "In our tests HSE06 gave no result for about one crystal in 500."}, "notes": ["The remaining notes are on the crystal's structure and ground state.", "r²SCAN leaves the 4f electron of trivalent Ce at the Fermi level, which can make an insulator a metal. A partly filled 4f shell has several states in r²SCAN, and a calculation can end in one that is up to 0.1 eV per atom above the lowest.", "Without a U, r²SCAN+rVV10 can turn an insulating oxide or halide with moments into a metal.", "r²SCAN+rVV10 can give a metal moments that are too large, or that the real one lacks, and can choose the wrong order."], "caution": "The crystal's structure or ground state is in some doubt; see the notes after the results.", "values": {"band_gap_eV": null}, "structure": {"cell": {"a": 6.044}, "sites": [["Ce", "3c", 0, 0.5, 0.5], ["Ga", "1b", 0.5, 0.5, 0.5], ["Br", "3d", 0.5, 0, 0]], "relaxed_in": "r²SCAN+rVV10", "starting_structure": "a measured one from the Crystallography Open Database"}, "ground_state": {"method": "r²SCAN+rVV10", "program": "dft", "energy_above_hull_meV_per_atom": 0, "band_gap_eV": 0.0, "magnetic_order": "antiferromagnetic", "kind_of_order_is_decided_in_this_method": false}, "notes_on_the_results": {"notes": ["HSE06 gave no result. The electrons did not reach self-consistency.", "The remaining notes are on the crystal's structure and ground state.", "One compound that might be among its lowest competing phases, Ce₁₀Ga₅Br₄ (from the Materials Project, space group I4/mcm, with 38 atoms in its primitive cell), went uncalculated, so the energy above the hull may be too low.", "The magnetic order is undecided, since the lowest states are too close to rank with confidence."]}, "run_times": {"this_property": ["HSE06 single point with band energies, with its SCF unconverged, 2 runs (14 atoms, 3×3×3 k-mesh, bands at 15 k-points, spin-polarised): 81 s to 2.2 min each on 32 vCPUs (AMD EPYC).", "PBEsol+U single point, with its SCF unconverged, 2 runs (14 atoms, 2×2×2 k-mesh, spin-polarised): 4.2 to 11 min each on 4 vCPUs (AMD EPYC).", "PBEsol+U single point, with its SCF unconverged (14 atoms, 2×2×2 k-mesh, spin-polarised): 8.1 min on 16 vCPUs (AMD EPYC).", "HSE06 single point, with its SCF unconverged, 2 runs (14 atoms, 3×3×3 k-mesh, spin-polarised): 2.7 to 2.9 min each on 32 vCPUs (AMD EPYC).", "Together these used 8.1 vCPU-hours."]}}